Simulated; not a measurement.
{"formula": "Y2Pd3AgGe4", "space_group": "P-4m2", "property": "relaxed structure and formation energy", "method": {"name": "r²SCAN", "program": "dft", "known_error": "On alloys and other crystals with few anions or none in our tests, it missed measured formation enthalpies by 0.05 eV per atom and volumes by 1.5% on average. Its competing phases and elements may have used any of our builds. Put on one zero, their energies agreed within 0.13 meV per atom in nine of ten, but about one magnetic run in fifty ended in another state."}, "notes": ["A learned potential took the relaxation's first steps, and DFT finished it. No distortion of lower symmetry was looked for, except any that an order of spins or orbitals brings, so the crystal may be unstable against one.", "The hull is built from a list of measured and predicted phases of these elements, in the same method. Most of those were relaxed by a learned potential and then loosely by DFT, which in a few left the potential's cell as it was.", "In our tests the cohesive energies of 22 transition metals missed by 0.4 eV per atom on average, and a compound carries its elements' errors in proportion.", "The states at the Fermi level are averaged over about 0.1 eV.", "A label such as Pd1 counts that element's sites, in the structure's order.", "The formation energy is relative to hcp Y (ferromagnetic in r²SCAN, unlike the real metal; the moments lower that metal by about 40 meV per Y atom), fcc Pd (ferromagnetic in r²SCAN, unlike the real metal; the moments lower that metal by about 10 meV per Pd atom), fcc Ag and diamond Ge.", "Our list of phases has no other structure of this formula, so none was compared."], "values": {"formation_energy_eV_per_atom": -0.686, "energy_above_hull_meV_per_atom": 54, "cohesive_energy_eV_per_atom": 4.58, "band_gap_eV": 0.0, "states_at_fermi_level_per_eV_per_atom": 0.38, "unenhanced_sommerfeld_coefficient_mJ_per_K2_per_mol_of_atoms": 0.9, "density_g_per_cm3": 7.97, "volume_Å3_per_atom": 18.65, "magnetic_order": "none", "dimensions_of_bonding": 3, "is_polar": false, "nearest_neighbours_Å": {"Pd–Ge": 2.41, "Ag–Ge": 2.58, "Y–Ge": 3.19}, "neighbours": {"Y": "8 Ge (4 at 3.19 and 4 at 3.37 Å), 6 Pd (4 at 3.25 and 2 at 3.36 Å) and 2 Ag at 3.36 Å", "Pd1": "4 Ge at 2.58 Å, 4 Ag at 2.98 Å and 4 Y at 3.36 Å", "Pd2": "5 Ge (1 at 2.41 and 4 at 2.50 Å) and 4 Y at 3.25 Å", "Ag": "4 Ge at 2.58 Å, 4 Pd at 2.98 Å and 4 Y at 3.36 Å", "Ge1 and Ge2": "4 Pd at 2.50 Å, 4 Ge at 2.98 Å and 4 Y at 3.37 Å [distorted cuboctahedron]", "Ge3": "3 Pd (1 at 2.41 and 2 at 2.58 Å), 2 Ag at 2.58 Å and 4 Y at 3.19 Å"}, "lowest_mixture_of_other_formulas": [{"formula": "YPd2Ge2", "space_group": "I4/mmm", "share_of_atoms": 0.625, "formation_energy_eV_per_atom": -0.837, "structure_is_by_analogy": true}, {"formula": "Y2PdGe6", "space_group": "Cmce", "share_of_atoms": 0.15, "formation_energy_eV_per_atom": -0.611, "structure_is_by_analogy": true}, {"formula": "Y5Pd4Ge6", "space_group": "Immm", "share_of_atoms": 0.125, "formation_energy_eV_per_atom": -1.002, "structure_is_by_analogy": true}, {"formula": "Ag", "share_of_atoms": 0.1}], "energy_above_that_mixture_meV_per_atom": 54}, "structure": {"cell": {"a": 4.218, "c": 10.484}, "sites": [["Y", "2g", 0, 0.5, 0.2494], ["Pd", "1a", 0, 0, 0], ["Pd", "2g", 0, 0.5, 0.6285], ["Ag", "1b", 0.5, 0.5, 0], ["Ge", "1c", 0.5, 0.5, 0.5], ["Ge", "1d", 0, 0, 0.5], ["Ge", "2g", 0, 0.5, 0.8583]], "relaxed_in": "r²SCAN", "before_relaxation": {"source": "a calculated one from the Alexandria database", "space_group": "P-4m2", "cell": {"a": 4.254, "c": 10.538}, "sites": [["Y", "2g", 0, 0.5, 0.2485], ["Pd", "1a", 0, 0, 0], ["Pd", "2g", 0, 0.5, 0.6291], ["Ag", "1b", 0.5, 0.5, 0], ["Ge", "1c", 0.5, 0.5, 0.5], ["Ge", "1d", 0, 0, 0.5], ["Ge", "2g", 0, 0.5, 0.8591]]}}, "notes_on_the_results": {"notes": ["No lower state came from starting with parallel spins."]}, "run_times": {"relaxation_and_ground_state": ["The learned potential PET-MAD, first guess at the structure, which DFT may not use (10 atoms): 10 s on 4 vCPUs (Intel Xeon).", "r²SCAN single point, 5 runs (10 atoms): from 10 s (196 k-points, light settings) to 21 s (486 k-points) on 4 vCPUs (AMD EPYC), summing to 79 s.", "r²SCAN relaxation (10 atoms, 196 k-points, 6 steps): 32 s on 4 vCPUs (AMD EPYC).", "r²SCAN single point with band energies (10 atoms, 256 k-points, bands at 126 k-points): 12 s on 16 vCPUs (AMD EPYC).", "Together these used 11 vCPU-minutes."]}}